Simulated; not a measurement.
{"formula": "Cu2CdSiTeS3", "space_group": "Cm", "property": "band gap's change with temperature", "method": {"name": "the non-adiabatic theory of Allen, Heine and Cardona, with r²SCAN's electrons and harmonic phonons from displaced atoms in a supercell, and a learned potential's thermal expansion", "program": "VASP 6.6.1, with our DFT code for the Born charges, the electronic permittivity and the expansion's effect on the gap; UPET 0.3.1 for the learned potentials; phonopy 4.13.0 to test the phonons; and our own scripts for the force constants, the longest polar waves, Fröhlich's estimate and the expansion", "known_error": "In our tests on tetrahedral group IV, III–V and II–VI semiconductors, 12 slopes near 300 K were typically 12% off measurement, mostly too gentle, and 15 zero-point shifts 40% off (most against the values in Miglio et al., arXiv:2011.12765), mostly too large in size, but other crystals may err far more: in LiH the method missed nearly all of the gap's measured fall from 0 to 300 K."}, "notes": ["Each shift, and each change of the cell, is from the static crystal, whose atoms are at rest. A band edge's shift is positive upward in energy. The edges' wave vectors are the ground state's, and a real or warm crystal may order its valleys otherwise. Excitons, spin–orbit coupling and the phonons' anharmonicity are left out.", "The thermal expansion is by the quasi-harmonic approximation to first order, in the learned potential PET-OMAD, on a structure that the potential relaxed and DFT didn't. Its strains are put on the cell that is given, and DFT gives their effect on the gap.", "Such potentials' expansions are typically 10 to 20% off measurement, and sometimes far more, and they often err on which axis expands more.", "The phonons were calculated in one supercell, of 64 atoms and with one wave vector for its electrons, and interpolated to a mesh of 16×16×12, with a correction for longer polar waves.", "The interpolation has the atoms' dipoles but not their quadrupoles, which overstates the piezoelectric coupling to sound, and can steepen the gap's fall by a few hundredths of a meV/K.", "With Te, spin–orbit coupling can change an edge and its shift.", "The real gap of some compounds of Cu widens with warming. If this is such a crystal, even the slope's sign may be wrong. After our tests, and with our DFT code, this method gave PbTe +0.03 meV/K in all and −0.08 at a fixed lattice, against a measured +0.3 to +0.5 (quoted in arXiv:1809.02643).", "Fröhlich's binding, αħω, is what the field of the polar phonons alone would give a carrier at its band edge, and is only for comparison. Its mass is the square of the mean of √m over directions and over the edge's bands, a polar phonon's energy from the edge.", "A band edge's k is in the reciprocal vectors of the cell that is given.", "The gap at 300 K is the ground state's gap without spin–orbit coupling plus the shift, so it has that gap's error.", "The remaining notes are on the crystal's structure and ground state.", "r²SCAN puts Cu's and Ag's filled d levels too high, so such a compound's gap is typically 0.6 to 1.1 eV too narrow, and can close."], "caution": "Some of these results are doubtful; see the notes after them.", "values": {"slope_at_300_K_meV_per_K": -0.42, "zero_point_shift_meV": -87, "shift_at_300_K_meV": -172, "change_from_0_to_300_K_meV": -85, "band_gap_at_300_K_in_r²SCAN_eV": 0.85, "by_vibrations_at_a_fixed_lattice": {"slope_at_300_K_meV_per_K": -0.3, "zero_point_shift_meV": -65, "shift_at_300_K_meV": -129}, "by_thermal_expansion": {"slope_at_300_K_meV_per_K": -0.12, "zero_point_shift_meV": -22, "shift_at_300_K_meV": -43}, "valence_edge_at_a_fixed_lattice": {"at": "a point near k = (0.69, 0, −0.14)", "slope_at_300_K_meV_per_K": 0.12, "zero_point_shift_meV": 31, "shift_at_300_K_meV": 57}, "conduction_edge_at_a_fixed_lattice": {"at": "Γ", "slope_at_300_K_meV_per_K": -0.18, "zero_point_shift_meV": -34, "shift_at_300_K_meV": -72}, "frohlich_coupling": {"hole": 0.81, "electron": 0.37}, "frohlich_binding_meV": {"hole": 23, "electron": 10}, "frohlich_mass_m_e": {"hole": 1.0, "electron": 0.2}, "mean_electronic_permittivity": 7.7, "mean_static_permittivity": 10.6, "mean_polar_phonon_meV": 28, "mean_phonon_meV": 25, "rms_displacement_along_one_axis_pm": {"Si": {"0 K": 4.8, "300 K": 8.8}, "S": {"0 K": 5.1, "300 K": 9.9}, "Cu": {"0 K": 5.5, "300 K": 13.5}, "Cd": {"0 K": 4.6, "300 K": 12.7}, "Te": {"0 K": 3.8, "300 K": 10.0}}, "volume_change_in_a_learned_potential_percent": {"0 K": 0.63, "300 K": 1.18}, "axes_change_at_300_K_in_a_learned_potential_percent": {"a": 0.48, "b": 0.41, "c": 0.56}}, "structure": {"cell": {"a": 7.997, "b": 7.938, "c": 6.551, "beta": 125.76}, "sites": [["Cu", "4b", 0, 0.2243, 0], ["Cd", "2a", 0.4897, 0, 0.4568], ["Si", "2a", 0.9613, 0, 0.4619], ["Te", "2a", 0.3454, 0, 0.7517], ["S", "2a", 0.8821, 0, 0.7249], ["S", "4b", 0.3495, 0.2834, 0.2149]], "relaxed_in": "r²SCAN", "starting_structure": "a calculated one from the Open Quantum Materials Database"}, "ground_state": {"method": "r²SCAN", "program": "our DFT code", "energy_above_hull_meV_per_atom": 58, "band_gap_eV": 1.02, "band_gap_with_spin_orbit_eV": 1.02, "magnetic_order": "none"}, "notes_on_the_results": {"notes": ["A second learned potential, PET-MAD, gives its own expansion, likewise of a structure that it relaxed, which moves the gap by −20 meV at 0 K and −45 meV at 300 K, with a slope of −0.124 meV/K.", "Halving that mesh moves the shifts at 0 and 300 K by 9 and 1 meV, and the slope by 0.04 meV/K.", "The valence edge's shift was taken 0.05 Å⁻¹ from it, at the nearest point that the sums' meshes hold, which makes it less sure.", "In VASP's runs for the vibrations, the gap between the wave vectors of the ground state's edges is 1.02 eV before any shift."]}, "run_times": {"this_property": ["Our DFT code, r²SCAN single point, 8 runs (8 atoms): from 15 s (128 k-points) to 37 s (245 k-points) on 4 vCPUs (AMD EPYC), summing to 3.6 min.", "Our DFT code, r²SCAN DFPT permittivity and Born charges with their ground state (8 atoms, 128 k-points, 432-point k-mesh for the density and further k-points of its own for the field's response): 2.0 min on 16 vCPUs (AMD EPYC).", "The learned potential PET-OMAD, relaxation, and quasi-harmonic phonons in supercells (8-atom unit cell): 1.8 min on 4 vCPUs (Intel Xeon).", "Our DFT code, r²SCAN single point with band energies, 10 runs (8 atoms): from 9 s (60 k-points, bands at 1 k-point) to 37 s (128 k-points, bands at 75 k-points) on 4 vCPUs (AMD EPYC), summing to 4.3 min.", "The learned potential PET-MAD, relaxation, and quasi-harmonic phonons in supercells (8-atom unit cell): 2.4 min on 4 vCPUs (Intel Xeon)."]}}